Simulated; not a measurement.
{"formula": "CaGe(PO4)2", "space_group": "C2/m", "property": "surface energy and band edges", "of": {"face": "(0 0 1)", "termination": "half a plane of Ca, with O at 0.61 Å beneath it as cut"}, "method": {"name": "r²SCAN on a slab, with HSE06 for the band edges that are marked so", "program": "dft", "known_error": "In our tests on ten faces, ionisation energies were on average 0.4 eV off in HSE06 and 0.8 in r²SCAN, and up to 1.1 and 1.7 too low (MgO), and seven faces' affinities 0.3 and 0.4 eV off on average, and up to 0.9 and 1.2; the surface energy is untested."}, "notes": ["The band edges are the crystal's own, and leave out the face's states in the gap.", "The cut leaves half of one plane on each side, and a face that ends in a whole plane can have very different values.", "The slab is bare and stoichiometric. A learned potential (PET-OMat) chose its cut and starting positions, from which r²SCAN relaxed it, with its middle held. A reconstruction may have been missed.", "The remaining notes are on the crystal's structure and ground state.", "A measured crystal that otherwise matches it is reported with a distortion to a lower symmetry, which the calculated one lacks.", "The gap in r²SCAN is typically 20 to 30% too narrow, by our tests."], "caution": "Some of these results are doubtful; see the notes after them.", "values": {"surface_energy_J_per_m2": 0.88, "ionisation_energy_eV": 5.24, "electron_affinity_eV": 0.16, "ionisation_energy_hse06_eV": 6.05, "electron_affinity_hse06_eV": -0.22, "gap_at_face_eV": 4.47, "empty_surface_states_below_conduction_bottom_eV": 0.6, "tensile_surface_stress_averaged_over_directions_N_per_m": -0.4, "outer_atoms_move_out_from_slab_middle_A": {"Ca": -0.41}}, "structure": {"cell": {"a": 7.742, "b": 5.112, "c": 6.992, "beta": 92.7}, "sites": [["Ca", "2a", 0, 0, 0], ["Ge", "2c", 0, 0, 0.5], ["P", "4i", 0.3635, 0, 0.7167], ["O", "4i", 0.2338, 0, 0.5452], ["O", "4i", 0.2937, 0, 0.913], ["O", "8j", 0.0208, 0.2514, 0.3021]], "relaxed_in": "r²SCAN", "starting_structure": "a calculated one from the Open Quantum Materials Database", "slab": {"atoms": 72, "thickness_A": 21.0, "surface_cell": {"a": 4.64, "b": 8.59, "gamma": 83.3}}}, "ground_state": {"method": "r²SCAN", "program": "dft", "energy_above_hull_meV_per_atom": 0, "magnetic_order": "none"}, "notes_on_the_results": {"notes": ["The lowest of the face's empty states lies only 0.76 eV under the vacuum level, and so may reach well outside the face.", "The cut breaks 15.2 Ca–O (2.38 to 2.47 Å) bonds per nm², besides 10.1 Ca–O (3.06 Å) contacts, for the two new faces together."]}, "run_times": {"this_property": ["The learned potential PET-OMat, first guess at the structure, which DFT may not use (12 atoms): 11 s on 4 vCPUs (AMD EPYC).", "The learned potential PET-OMat, screening and relaxations of candidate slabs, 3 runs (at most 128 atoms): from 2.4 min (1 face) to 15 min (12 faces) on 16 vCPUs (AMD EPYC), summing to 21 min.", "r²SCAN relaxation in a fixed cell, 6 runs (8 k-points, cell with vacuum): from 16 s (48 atoms, 5 steps) to 81 s (72 atoms, 7 steps) on 16 vCPUs, summing to 4.0 min.", "r²SCAN single point, 10 runs: from 7 s (24 atoms, 60 k-points) to 63 s (72 atoms, 15 k-points, cell with vacuum) on 16 vCPUs, summing to 3.5 min.", "r²SCAN single point, 2 runs (12 atoms): 11 s (90 k-points) and 19 s (80 k-points) on 4 vCPUs.", "r²SCAN single point with band energies, 3 runs (cell with vacuum): from 41 s (72 atoms, 10 k-points, bands at 22 k-points) to 2.2 min (84 atoms, 8 k-points, bands at 18 k-points) on 16 vCPUs, summing to 4.2 min.", "r²SCAN single point with band energies, 2 runs (12 atoms, 48 k-points, bands at 1 k-point): 9 to 10 s each on 4 vCPUs (Intel Xeon).", "HSE06 single point with band energies (12 atoms, 48 k-points, bands at 1 k-point): 9 s on 16 vCPUs (Intel Xeon).", "HSE06 single point, 3 runs (6 k-points, cell with vacuum): from 34 s (48 atoms) to 68 s (60 atoms) on 16 vCPUs (AMD EPYC), summing to 2.5 min.", "Together these used 9.6 vCPU-hours.", "These runs were for 3 cuts of its faces together."]}}